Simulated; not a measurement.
{"formula": "NbPd12Al3", "space_group": "P4/mmm", "property": "electric field gradients and quadrupole couplings", "method": {"name": "r²SCAN", "program": "our DFT code", "known_error": "In our tests on 74 crystals, 83 quadrupole couplings of various elements lay typically 10% from the measured ones, and within 25% four times in five, though small ones can be far off."}, "notes": ["The gradients are for atoms at rest. Vzz is the tensor's principal value of largest size. A coupling is the size of eQVzz/h, for the isotope's tabulated quadrupole moment Q (Stone, IAEA, INDC(NDS)-0833, 2021). A site's number counts its element's sites in the structure's order."], "caution": "Some of these results are doubtful; see the notes after them.", "structure": {"cell": {"a": 3.898, "c": 15.495}, "sites": [["Nb", "1a", 0, 0, 0], ["Pd", "1c", 0.5, 0.5, 0], ["Pd", "1d", 0.5, 0.5, 0.5], ["Pd", "2h", 0.5, 0.5, 0.2503], ["Pd", "4i", 0, 0.5, 0.1253], ["Pd", "4i", 0, 0.5, 0.3757], ["Al", "1b", 0, 0, 0.5], ["Al", "2g", 0, 0, 0.2583]], "relaxed_in": "r²SCAN", "starting_structure": "a guess, made by putting other elements into a known structure and scaling its cell"}, "values": {"sites": {"Nb": {"Vzz_1e21_V_per_m2": 0.52, "asymmetry": 0.0, "isotope": "93Nb", "quadrupole_coupling_size_MHz": 4.0, "highest_NQR_line_MHz": 0.667}, "Pd1": {"Vzz_1e21_V_per_m2": -9.72, "asymmetry": 0.0, "isotope": "105Pd", "quadrupole_coupling_size_MHz": 155, "highest_NQR_line_MHz": 46.5}, "Pd2": {"Vzz_1e21_V_per_m2": -5.6, "asymmetry": 0.0, "isotope": "105Pd", "quadrupole_coupling_size_MHz": 89.3, "highest_NQR_line_MHz": 26.8}, "Pd3": {"Vzz_1e21_V_per_m2": -5.83, "asymmetry": 0.0, "isotope": "105Pd", "quadrupole_coupling_size_MHz": 93.0, "highest_NQR_line_MHz": 27.9}, "Pd4": {"Vzz_1e21_V_per_m2": -7.93, "asymmetry": 0.0, "isotope": "105Pd", "quadrupole_coupling_size_MHz": 127, "highest_NQR_line_MHz": 38.0}, "Pd5": {"Vzz_1e21_V_per_m2": -5.98, "asymmetry": 0.1, "isotope": "105Pd", "quadrupole_coupling_size_MHz": 95.5, "highest_NQR_line_MHz": 28.6}, "Al1": {"Vzz_1e21_V_per_m2": 0.01}, "Al2": {"Vzz_1e21_V_per_m2": 0.09, "asymmetry": 0.0, "Vzz_axis": "along c", "isotope": "27Al", "quadrupole_coupling_size_MHz": 0.334, "highest_NQR_line_MHz": 0.1}}}, "ground_state": {"method": "r²SCAN", "program": "our DFT code", "energy_above_hull_meV_per_atom": 21, "magnetic_order": "none"}, "notes_on_the_results": {"notes": ["At Al1, a coarser mesh of k-points changes the gradient by 63%.", "At Al2, a coarser mesh of k-points changes the gradient by 6%.", "By Löwdin's projections, Al1's p orbital along the axis of Vzz holds 0.67 electrons, and the two across it 0.68 each on average; Al2's p orbital along the axis of Vzz holds 0.69 electrons, and the two across it 0.68 each on average. These counts move charge from anions to cations, so they compare only between sites with like neighbours, and to about 0.03 electron. In our tests an imbalance of under 0.2 electron followed the gradient poorly.", "The gradient at Pd1, Pd2, Pd3, Pd4 and Pd5 is what is left of large parts that cancel. In our repeats of gradients over 0.3 × 10²¹ V/m² that passed our other checks, our DFT code's and VASP's sizes differed by over a quarter at 3 of 36 sites of Pd and 12 of 55 of Pt.", "At Nb, Pd1, Pd2, Pd3, Pd4 and Pd5, a coarser mesh of k-points may change the gradient by up to a quarter, or by 0.04 × 10²¹ V/m² where it is small.", "At Al1 the asymmetry comes out as 0.00, with Vzz along c, and 27Al's coupling and highest NQR line as 0.031 and 0.009 MHz. Only Vzz is given as a value, and it shows only that the gradient is near zero, since in a metal so small a one may be mostly the k-mesh's noise."]}, "run_times": {"this_property": ["Our DFT code, r²SCAN single point with electric field gradients (16 atoms, 768 k-points): 24 s on 16 vCPUs (Intel Xeon).", "Our DFT code, r²SCAN single point with electric field gradients (16 atoms, 392 k-points): 54 s on 4 vCPUs (Intel Xeon).", "Our DFT code, r²SCAN single point (16 atoms, 864 k-points): 33 s on 16 vCPUs (Intel Xeon).", "Together these used 19 vCPU-minutes."]}}